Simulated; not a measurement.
{"material": "amorphous Ta₅₅Hf₄₅ oxide", "nominal_atomic_percent": {"Hf": 13.74, "O": 69.47, "Ta": 16.79}, "how_its_cells_were_made": "The learned potential PET-MAD-S 1.6 cooled 6 melts of about 99 atoms (starting temperature 4400 to 4500 K) at 97 to 99 K/ps, with its pressure corrected to DFT's, to 45% of their starting temperature, and then to 300 K in a few ps. VASP, in r²SCAN+rVV10 without spin, then relaxed each glass's atoms and volume at 0 K. Springs kept the hot anions from pairing. So fast a quench leaves more disorder than a real glass has, and the composition may really crystallise or unmix.", "cells": 6, "density": {"method": "The volume that VASP's r²SCAN+rVV10 gave after the learned potential's quench.", "known_error": "It was 4% from the measured density (root mean square) in 45 oxide glasses and dense films.", "g_per_cm3": 8.32}, "thermal_conductivity": {"method": "Calculated by the harmonic theory of Allen and Feldman, in r²SCAN+rVV10 without spin, by our plane-wave PAW DFT code. That relaxed each cell's atoms again at its volume, to 0.003 eV/Å, and found its force constants by perturbation theory, at 500 eV and Γ. They were interpolated to 4×4×4 wavevectors, with the long-ranged forces of the Born charges. A mode's diffusivity sums its couplings to the others by the heat flux, and we gave that sum's delta function a Gaussian's standard deviation of 1.1 meV, which is four spacings of the lower half of the modes. The modes have Bose–Einstein statistics, and the structure is frozen at every temperature. Anharmonicity, the long free paths of sound waves, any electrons' heat and a film's interfaces are left out.", "known_error": "It usually reads low, and it failed its check on films. For about 55 bulk oxide glasses at room temperature, it gave a median 0.8 of the measured value, and 0.65 to 1.1 for eight in ten. About a quarter of those were measured as diffusivities, which we multiplied by our own heat capacities. For 19 oxide and nitride films the median was 0.8 too, but that range was 0.5 to 1.6, and it predicted the changes between one laboratory's films no better than assuming none. In–Zn and In–Ga–Zn oxides read 0.45 to 0.75, and no oxide of Hf or Zr could be checked. Other temperatures are nearly unchecked, and the cold values can be much lower still, as Si₃N₄'s was at 100 K.", "numerical_tests": "In tests on three to fourteen oxide cells each, other k-points, a higher cutoff or HSE06 moved the value at 300 K by under 2%. Twice the atoms moved Al₂O₃'s by 2%, and SiO₂'s by −1 ± 8%. VASP's force constants, with our own sum, agreed within 3% in two cells.", "cautions": ["Some of these results are doubtful; see the notes after them."], "at_300_k_w_per_m_k": 0.724, "its_standard_error_over_the_cells": 0.01, "by_cell_at_300_k_w_per_m_k": {"1": 0.754, "2": 0.689, "3": 0.704, "4": 0.732, "5": 0.762, "6": 0.703}, "thermal_diffusivity_at_300_k_mm2_per_s": 0.309, "by_temperature_w_per_m_k": {"100 K": 0.373, "150 K": 0.502, "200 K": 0.598, "250 K": 0.67, "300 K": 0.724, "400 K": 0.795, "500 K": 0.836, "600 K": 0.861}, "notes_on_the_results": {"cautions": ["In cell 2, some interpolated modes away from Γ are imaginary, and are left out."]}}, "minimum_thermal_conductivity": {"method": "Cahill and Pohl's formula, for comparison, with the speeds of sound from Voigt's averages of VASP's r²SCAN+rVV10 elastic constants. For those a learned potential proposed how the ions follow a strain.", "known_error": "For about 75 oxides and nitrides, the value at 300 K was a median 1.0 times the measured one, and 0.7 to 1.6 for eight in ten. Such cells' Young's moduli average about a fifth under the measured ones, so the speeds are probably a tenth low.", "longitudinal_and_transverse_speeds_km_per_s": [4.26, 2.28], "at_300_k_w_per_m_k": 0.81, "at_high_temperature_w_per_m_k": 0.88}, "thermodynamics": {"method": "Our harmonic sums over the same r²SCAN+rVV10 modes of our DFT code, at constant volume.", "known_error": "They weren't checked against measurements. They leave out anharmonicity, expansion, the glass transition and the configurational entropy.", "heat_capacity_j_per_g_k": {"100 K": 0.123, "150 K": 0.179, "200 K": 0.223, "250 K": 0.257, "300 K": 0.281, "400 K": 0.314, "500 K": 0.334, "600 K": 0.346}, "vibrational_entropy_at_300_k_j_per_k_and_mole_of_atoms": 20.5, "zero_point_energy_mev_per_atom": 70.1}, "vibrations": {"method": "Our sums over the same harmonic r²SCAN+rVV10 modes and Allen–Feldman diffusivities of our DFT code, with the cells pooled. A participation ratio is 1 where all atoms share a mode's energy equally.", "known_error": "They weren't checked against measurements. In four cells of various glasses, VASP's wavenumbers agreed within about 5 cm⁻¹ (root mean square). So small a cell describes the lowest band poorly, and overstates a localised mode's participation ratio.", "columns": ["per cent of the modes", "their mean diffusivity in mm²/s", "per cent of the conductivity at 300 K", "their mean participation ratio at Γ", "per cent of the infrared intensity at Γ, by the Born charges of every cell"], "by_wavenumber_per_cm": {"0 to 100": [11.1, 0.494, 23.5, 0.25, 1.0], "100 to 200": [19.0, 0.33, 26.2, 0.32, 4.2], "200 to 300": [15.1, 0.257, 15.0, 0.36, 13.9], "300 to 400": [13.6, 0.278, 13.0, 0.33, 18.1], "400 to 500": [12.3, 0.232, 8.6, 0.28, 15.1], "500 to 600": [8.6, 0.226, 4.9, 0.19, 14.7], "600 to 700": [7.9, 0.261, 4.2, 0.21, 17.8], "700 to 800": [5.2, 0.319, 2.7, 0.21, 7.8], "800 to 900": [4.2, 0.291, 1.6, 0.18, 4.9], "900 to 1000": [2.7, 0.141, 0.4, 0.08, 2.4], "1000 to 1100": [0.2, 0.018, 0.0, 0.04, 0.2]}}, "dielectric_response": {"method": "Perturbation theory in r²SCAN+rVV10 by our DFT code, on a shifted 2×2×2 mesh, with the ions' part from the harmonic modes at Γ. One soft mode can dominate that part in a cell, so these are medians over every cell.", "known_error": "These weren't themselves checked against measurements. In 356 oxide cells both constants were a median 2% above those of a method in VASP, whose static constant erred by about 25% against measured oxides. That one was 1.6 to 1.8 times too high for five of nine films with much La or Zr, and only 0.4 to 0.6 of the four highest measured constants, those of Nb₂O₅, SrTa₂O₆, LaLuO₃ and a bismuth borate.", "electronic_dielectric_constant": 4.25, "static_dielectric_constant": 19.3, "mean_born_charges_e": {"Hf": 5.21, "O": -2.46, "Ta": 5.9}}, "run_times": ["r²SCAN+rVV10 relaxation, perturbation theory with a field and Allen–Feldman sums in our DFT code, 6 runs (98 to 102 atoms): 686 to 959 s each on 16 vCPUs (AMD EPYC)."]}